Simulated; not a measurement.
{"material": "amorphous HfSiO₄", "defect": "Mo in place of Hf", "method": "These results are calculated by density functional theory, in the hybrid HSE06 unless a key names another functional. The film is modelled by 6 periodic cells, with no surface, which were chosen from 8 for a low energy, a wide gap and few dangling bonds. First the learned potential PET-MAD-S 1.6 quenched them from the melt at about 70 K/ps, with springs to keep hot anions from pairing. r²SCAN then aged each by keeping whichever of over 100 local disturbances lowered it, and r²SCAN+rVV10 relaxed it to zero stress. Plain r²SCAN then relaxed its atoms once more. Each site is a random Hf atom of a cell. The film only relaxes about the defect, and isn't melted or annealed with it, so an impurity that was there during growth may be bonded otherwise. Our plane-wave PAW DFT code relaxed each charge at fixed volume and spin, first in r²SCAN (500 eV) from distorted starts and from the neighbouring charges' structures, and then in HSE06 (450 eV) from the best of those, at Γ. Spin–orbit coupling and zero-point motion are left out. Charged cells have Kumagai and Oba's correction, and vertical levels that of Gake et al., both in our own code, with the film's dielectric constants from perturbation theory in r²SCAN, at Γ in one to three of its cells.", "known_error": "In our tests, mostly on vacancies, H and main-group guests in oxides and nitrides, a site's thermodynamic level in HSE06 moved by 0.05 eV in VASP at the same structures (root mean square), by 0.2 in a cell four times as large, and by 0.2 with 60% more starts, which moved a mean of six sites by 0.1. Most hardly moved, and a few by 1 eV or more. Those starts moved HSE06's vertical levels by 0.4 eV, and formation energies in both HSE06 and r²SCAN by 0.2, apart from two sites in Si₃N₄. Where we compared them, HSE06's gaps of such cells lay from about 1.5 eV under measured ones (SiO₂ and AlN) to about 1 over (Nb₂O₅), so whether a level near an edge is in a real film's gap isn't settled.", "check_against_measurements": "In HSE06, eleven vertical levels in amorphous oxides were 0.9 eV from measured absorption, photoemission and detrapping energies (root mean square), which misses our bar of 0.6, though an absorption also has the attraction that these leave out. The error in a change was 1.2 eV, against 2.1 for predicting none. HSE06's thermodynamic levels in two silicate glasses failed against redox potentials in melts: under 80% of pairs were in order, and changes were worse than predicting none. A melt compensates each charge and these cells don't, and the errors follow the defect's charge, by about 1 eV for each unit.", "definitions": "A level is the Fermi level at which two relaxed charges are equal in energy, whatever barrier lies between them. A vertical level keeps the atoms of its first charge, and has no attraction between electron and hole. Each method's edges are its own highest filled and lowest empty levels of the same cell with nothing added. They can be tail states, and they and the film's own traps can lie on the miscoordinated atoms that a fast quench leaves. U is the level at which a charge gains an electron less that at which it loses one. It is given only at sites where every carrier is on or beside the defect, and the spin on the Mo changes in both steps with no bond between anions made or broken, so its mean needn't be the difference of the mean levels. A carrier counts as spread if under about half of it lies in a sphere of 15 atoms' volume. So small a cell can't hold a shallow, hydrogen-like state. A state with no unpaired electron is spin-restricted. Each method has its own state of each charge, which is the lowest that it found, except that one with a spread carrier has to be 0.7 eV lower to count, and one with a carrier trapped elsewhere 0.5 eV. Charges that weren't tried can be lower, as the film itself can trap further carriers. A bond is any contact within 0.45 Å of the covalent radii's sum that no third atom bridges at over 80°. Formation energies have the Fermi level at the method's own valence edge, and exchange atoms with bcc Mo and hcp Hf. They leave out what the glass itself gained, where undoing the defect shows a gain. If the Mo held all the change, its formal valence would be the charge plus 4. An atom's spin or share is that in its Voronoi cell.", "charges_tried": ["+2", "+1", "0", "−1"], "site": "2 of 6", "place_angstrom": [1.45, 8.65, 7.02], "bonds_of_the_Hf_that_was_there_in_r2scan": "O at 1.95, O at 2.04, O at 2.08, O at 2.09, O at 2.12, O at 2.25 Å", "the_host_cells_atoms_by_number_of_bonds_in_r2scan": {"Hf": {"5": 3, "6": 8, "7": 5, "8": 2}, "O": {"2": 35, "3": 32, "4": 5}, "Si": {"4": 18}}, "structure_before_relaxing_made_from_the_r2scan_host": {"lattice_angstrom": [[11.216, -0.168, -0.146], [-0.168, 11.274, -0.493], [-0.139, -0.49, 11.715]], "positions_angstrom": {"Hf1": [1.93, 1.25, 8.39], "Hf2": [2.91, 9.06, 1.54], "Hf3": [10.09, 8.39, 4.92], "Hf4": [0.16, 4.84, 1.02], "Hf5": [9.53, 5.81, 10.0], "Hf6": [2.87, 10.13, 9.76], "Hf7": [6.29, 4.38, 2.33], "Hf8": [3.73, 6.86, 9.02], "Hf9": [10.75, 9.46, 1.72], "Hf10": [5.75, 0.67, 1.84], "Hf11": [9.83, 2.53, 3.53], "Hf12": [9.43, 9.12, 8.58], "Hf13": [6.83, 5.53, 8.17], "Hf14": [1.08, 7.36, 10.75], "Hf15": [6.08, 7.21, 0.32], "Hf16": [0.97, 0.13, 5.03], "Hf17": [6.47, 8.53, 9.3], "O18": [9.74, 5.62, 2.14], "O19": [7.27, 0.01, 6.18], "O20": [1.06, 9.47, 5.3], "O21": [1.35, 10.7, 2.19], "O22": [5.61, 6.73, 10.04], "O23": [9.31, 8.12, 2.23], "O24": [11.22, 6.27, -0.28], "O25": [7.49, 9.39, 7.6], "O26": [4.58, 8.04, 1.12], "O27": [2.6, 1.83, 1.89], "O28": [9.45, 2.21, 8.17], "O29": [4.78, 4.81, 3.42], "O30": [7.71, 4.03, 3.76], "O31": [6.89, 4.81, 6.34], "O32": [3.09, 2.79, 7.92], "O33": [0.94, 1.02, 6.74], "O34": [7.64, 3.45, 0.33], "O35": [2.51, 5.75, 4.5], "O36": [10.19, -0.3, 8.95], "O37": [7.93, 9.89, 9.94], "O38": [8.47, 1.25, 4.09], "O39": [7.17, 4.47, 9.86], "O40": [9.7, 3.88, 11.03], "O41": [3.83, 0.64, 9.33], "O42": [7.16, 6.43, 2.04], "O43": [5.62, 9.14, 5.75], "O44": [0.48, 1.97, 9.48], "O45": [6.55, 2.37, 5.43], "O46": [9.89, 2.95, 1.48], "O47": [4.76, 4.96, 8.35], "O48": [11.25, 4.01, 7.08], "O49": [0.69, 6.78, 6.68], "O50": [2.0, 0.77, -0.49], "O51": [8.05, 7.11, 8.97], "O52": [5.71, 2.35, 10.27], "O53": [11.26, 1.35, 3.76], "O54": [1.95, -0.84, 8.53], "O55": [7.51, 0.28, 1.08], "O56": [3.42, 7.96, 6.87], "O57": [9.55, 10.2, 0.39], "O58": [0.28, 7.05, 3.86], "O59": [8.51, 6.8, -0.02], "O60": [8.97, 4.82, 8.13], "O61": [2.76, 0.8, 4.42], "O62": [4.92, 6.66, 5.15], "O63": [4.0, 4.26, 5.93], "O64": [10.4, 7.92, 9.88], "O65": [4.52, 8.95, 9.31], "O66": [2.79, 6.28, 10.58], "O67": [2.41, 8.95, 11.32], "O68": [0.91, 8.43, 1.08], "O69": [9.02, 3.35, 5.86], "O70": [3.8, 10.9, 1.83], "O71": [0.2, 5.91, 9.16], "O72": [5.77, 7.29, 7.58], "O73": [6.1, 0.27, 3.76], "O74": [1.98, 8.13, 9.0], "O75": [10.45, 9.96, 3.64], "O76": [1.57, 5.7, 2.08], "O77": [9.32, 1.36, 10.7], "O78": [4.89, 0.57, -0.14], "O79": [2.42, 5.34, 7.86], "O80": [9.3, 6.49, 4.73], "O81": [10.82, 4.25, 3.93], "O82": [3.54, 2.85, -0.38], "O83": [6.97, 9.04, -0.13], "O84": [8.25, 8.99, 5.14], "O85": [5.72, 2.57, 1.97], "O86": [-0.79, 8.85, 7.06], "O87": [5.74, 5.06, 0.31], "O88": [2.63, 7.98, 3.17], "O89": [1.11, 3.29, 0.37], "Si90": [7.08, 0.92, 4.85], "Si91": [2.23, 2.15, 0.32], "Si92": [10.29, 5.73, 3.76], "Si93": [9.19, 3.06, 0.0], "Si94": [7.47, 3.69, 5.36], "Si95": [4.91, 7.8, 6.26], "Si96": [8.21, -0.95, 0.35], "Si97": [8.7, 6.79, 1.59], "Si98": [3.6, 4.21, 7.48], "Si99": [6.42, 3.61, 10.97], "Si100": [4.05, 5.35, 4.75], "Si101": [7.13, 9.71, 6.02], "Si102": [10.17, 1.27, 9.29], "Si103": [1.81, 6.64, 3.36], "Si104": [4.61, 1.87, -1.09], "Si105": [2.7, 0.56, 2.85], "Si106": [0.77, 5.55, 7.69], "Si107": [9.69, 3.58, 7.34], "Mo108": [1.45, 8.65, 7.02]}}, "gap_in_hse06_ev": 6.01, "gap_in_r2scan_ev": 4.84, "levels": [{"charges": "+2/+1", "above_valence_edge_in_hse06_ev": 1.88, "below_conduction_edge_in_hse06_ev": 4.13, "above_valence_edge_in_r2scan_ev": 1.34}, {"charges": "+1/0", "above_valence_edge_in_hse06_ev": 3.13, "below_conduction_edge_in_hse06_ev": 2.88, "above_valence_edge_in_r2scan_ev": 2.48}, {"charges": "0/−1", "above_valence_edge_in_hse06_ev": 3.92, "below_conduction_edge_in_hse06_ev": 2.09, "above_valence_edge_in_r2scan_ev": 3.25}], "vertical_levels": [{"from_charge": "+2", "to_charge": "+1", "above_valence_edge_in_hse06_ev": 3.04, "below_conduction_edge_in_hse06_ev": 2.97}, {"from_charge": "+1", "to_charge": "+2", "above_valence_edge_in_hse06_ev": 0.66, "below_conduction_edge_in_hse06_ev": 5.35}, {"from_charge": "+1", "to_charge": "0", "above_valence_edge_in_hse06_ev": 4.33, "below_conduction_edge_in_hse06_ev": 1.68}, {"from_charge": "0", "to_charge": "+1", "above_valence_edge_in_hse06_ev": 1.95, "below_conduction_edge_in_hse06_ev": 4.06}, {"from_charge": "0", "to_charge": "−1", "above_valence_edge_in_hse06_ev": 5.72, "below_conduction_edge_in_hse06_ev": 0.29}, {"from_charge": "−1", "to_charge": "0", "above_valence_edge_in_hse06_ev": 2.63, "below_conduction_edge_in_hse06_ev": 3.38}], "u_by_charge_in_hse06_ev": {"+1": 1.25, "0": 0.79}, "states_in_hse06": [{"charge": "+2", "unpaired_electrons": 0, "lowest_of_the_charges_tried_at_fermi_levels": "below 1.88 eV", "formation_energy_in_r2scan_ev": 1.73, "correction_included_in_hse06_ev": 0.43, "bonds_of_the_added_Mo": "O at 1.70, O at 1.88, O at 1.89, O at 2.03, O at 2.04, O at 2.07 Å", "unpaired_electrons_tried_in_either_method": [0], "starts": {"HSE06": 1, "r²SCAN": 7}, "largest_force_ev_per_angstrom": 0.018, "relaxed_positions_of_atoms_that_moved_over_0.15_angstrom": {"Hf3": [9.85, 8.28, 4.85], "Hf16": [1.1, 0.24, 5.02], "O20": [1.73, 9.45, 5.55], "O23": [9.34, 8.09, 2.51], "O27": [2.52, 1.74, 1.65], "O33": [1.12, 0.93, 6.79], "O37": [8.08, 9.82, 9.96], "O43": [5.51, 9.2, 5.86], "O44": [0.44, 2.15, 9.38], "O48": [11.2, 4.16, 7.02], "O49": [0.87, 6.93, 6.8], "O50": [1.97, 0.91, -0.85], "O57": [9.51, 10.11, 0.57], "O59": [8.55, 6.91, 0.1], "O61": [2.78, 0.97, 4.26], "O64": [10.44, 8.08, 9.8], "O75": [10.82, 9.76, 3.87], "O80": [9.3, 6.34, 4.79], "O82": [3.54, 2.87, -0.55], "O84": [8.11, 8.94, 5.18], "O86": [-0.57, 8.95, 6.91], "Si91": [2.21, 2.21, 0.12]}}, {"charge": "+1", "unpaired_electrons": 1, "carriers": "on or beside the defect", "lowest_of_the_charges_tried_at_fermi_levels": "above 1.88 eV and below 3.13 eV", "formation_energy_in_r2scan_ev": 3.07, "correction_included_in_hse06_ev": 0.07, "bonds_of_the_added_Mo": "O at 1.71, O at 1.91, O at 2.04, O at 2.07, O at 2.07, O at 2.18 Å", "atoms_with_most_spin": [{"atom": "Mo108", "spin": 0.8}], "unpaired_electrons_tried_in_either_method": [1], "starts": {"HSE06": 1, "r²SCAN": 8}, "largest_force_ev_per_angstrom": 0.016, "relaxed_positions_of_atoms_that_moved_over_0.15_angstrom": {"Hf3": [9.81, 8.28, 4.86], "O20": [1.63, 9.55, 5.55], "O23": [9.33, 8.09, 2.46], "O27": [2.54, 1.78, 1.74], "O43": [5.48, 9.22, 5.88], "O49": [0.8, 6.86, 6.77], "O50": [2.01, 0.87, -0.72], "O57": [9.52, 10.1, 0.53], "O61": [2.78, 0.92, 4.31], "O75": [10.75, 9.77, 3.85], "O80": [9.27, 6.33, 4.76], "O84": [8.04, 8.93, 5.12], "O86": [-0.71, 8.9, 6.9]}}, {"charge": "0", "unpaired_electrons": 2, "carriers": "on or beside the defect", "lowest_of_the_charges_tried_at_fermi_levels": "above 3.13 eV and below 3.92 eV", "formation_energy_in_r2scan_ev": 5.54, "bonds_of_the_added_Mo": "O at 1.82, O at 1.97, O at 2.07, O at 2.10, O at 2.12, O at 2.24 Å", "atoms_with_most_spin": [{"atom": "Mo108", "spin": 1.58}], "unpaired_electrons_tried_in_either_method": [0, 2], "starts": {"HSE06": 1, "r²SCAN": 12}, "largest_force_ev_per_angstrom": 0.05, "relaxed_positions_of_atoms_that_moved_over_0.15_angstrom": {"Hf3": [9.87, 8.28, 4.88], "O20": [1.49, 9.57, 5.44], "O43": [5.51, 9.2, 5.85], "O75": [10.63, 9.8, 3.78], "O80": [9.25, 6.34, 4.73], "O84": [8.06, 8.89, 5.08], "O86": [-0.82, 8.93, 6.9]}}, {"charge": "−1", "unpaired_electrons": 3, "carriers": "on or beside the defect", "lowest_of_the_charges_tried_at_fermi_levels": "above 3.92 eV", "formation_energy_in_r2scan_ev": 8.79, "correction_included_in_hse06_ev": 0.26, "bonds_of_the_added_Mo": "O at 2.00, O at 2.07, O at 2.09, O at 2.13, O at 2.16, O at 2.17 Å", "atoms_with_most_spin": [{"atom": "Mo108", "spin": 2.39}, {"atom": "O20", "spin": 0.12, "from_the_added_atom_angstrom": 2.0, "bonds": "Mo at 2.00, Hf at 2.05, Hf at 2.16 Å"}], "unpaired_electrons_tried_in_either_method": [1, 3], "starts": {"HSE06": 1, "r²SCAN": 14}, "largest_force_ev_per_angstrom": 0.026, "relaxed_positions_of_atoms_that_moved_over_0.15_angstrom": {"Hf3": [10.25, 8.28, 5.03], "O49": [0.59, 6.81, 6.49], "O71": [0.19, 6.02, 9.05], "O84": [8.37, 8.91, 5.23], "Si106": [0.73, 5.65, 7.57]}}]}